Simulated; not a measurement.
{"formula": "Ca3SiO", "space_group": "Pnma", "property": "point defect", "of": {"defect": "O vacancy"}, "method": {"name": "HSE06 supercell at one k-point, with the atoms held where r²SCAN left them after a search in PBEsol, and corrected for its size", "program": "VASP 6.6.1, with our DFT code for the band gap and the permittivities, and pydefect 0.10.1 for the correction", "known_error": "Seven anion vacancies' levels were 0.5 eV from measured ones on average."}, "notes": ["Charges from +2 to 0 were calculated, in a supercell of 80 atoms whose images lie 13.3 Å apart. There, at one mean-value k-point, away from Γ, VASP relaxed five defect structures with PBEsol, and then, with r²SCAN, the best at each charge that the defect held. A relaxation stops, often at its first step in the second functional, once it is predicted to gain under 4 meV more in the first or 8 meV in the second, and that gain is counted. One that runs out of steps may have up to 50 meV left. The size correction (after Kumagai and Oba) uses a static permittivity of 28 to 32 by axis, from our DFT code's perturbation theory with r²SCAN. That functional gives this crystal a direct gap of only 0.33 eV, so the permittivity is a rough one, from a coarse k-mesh that avoids the points of high symmetry."], "caution": "Some of these results are doubtful; see the notes after them.", "structure": {"cell": {"a": 6.638, "b": 9.396, "c": 6.656}, "sites": [["Ca", "4c", -0.0016, 0.25, 0.035], ["Ca", "8d", 0.2366, 0.5177, 0.2634], ["Si", "4c", 0.0055, 0.25, 0.5009], ["O", "4a", 0, 0, 0]], "relaxed_in": "r²SCAN", "starting_structure": "a measured one from the Crystallography Open Database"}, "values": {"host_band_gap_eV": 0.61, "stable_charges": [1, 0], "further_charges_may_be_stable": true, "transition_levels": [{"charges": "+1/0", "above_valence_band_eV": 0.05, "below_conduction_band_eV": 0.56}]}, "ground_state": {"method": "r²SCAN", "program": "our DFT code", "energy_above_hull_meV_per_atom": 0, "magnetic_order": "none"}, "notes_on_the_results": {"notes": ["VASP then ran HSE06 on two of the defect's structures and on the perfect cell, with the atoms held. Those are the states that were stable in r²SCAN or might become so, and the hybrid hasn't tested any other charge. The valence-band top is the perfect cell's highest level, moved by r²SCAN's step from its k-point to the true top, and the gap of 0.6 eV is HSE06's by our DFT code.", "As the Fermi level rises through the gap, the defect's charge goes from +1 to 0. (+1/0) lies 0.05 eV above the valence-band top and 0.56 eV below the conduction-band bottom. No negative state was found to be stable in the gap.", "Counting from the valence-band top, the study from r²SCAN's energies, in the same gap, has (+1/0) at 0.13 eV.", "At a charge of +1, with one unpaired electron and 72% of the atoms' spin on six Ca, its 6 nearest Ca (at first 2.36 Å away) move about 0.1 Å outwards. At a charge of 0, its 6 nearest Ca (at first 2.36 Å away) move about 0.05 Å outwards.", "No run was made at a negative charge, since the search stops where PBEsol shows no level of the defect's own for more electrons, so such a state isn't ruled out.", "The level (+1/0) lies so near the valence-band top that the charge +1 may not be stable.", "The remaining notes are on the crystal's structure and ground state.", "In r²SCAN, a gap as narrow as this crystal's is often half the real one, or less."]}, "run_times": {"this_property": ["Our DFT code, r²SCAN single point (20 atoms, 24 k-points): 11 s on 4 vCPUs (AMD EPYC).", "Our DFT code, HSE06 single point (20 atoms, 32 k-points): 1.8 min on 16 vCPUs (AMD EPYC).", "Our DFT code, r²SCAN single point with band energies (20 atoms, 54 k-points, bands at 4 k-points): 20 s on 4 vCPUs (AMD EPYC).", "Our DFT code, r²SCAN DFPT permittivity and Born charges with their ground state (20 atoms, 24 k-points): 2.4 min on 16 vCPUs (AMD EPYC).", "Our DFT code, r²SCAN DFPT Γ-point phonons with their ground state (20 atoms, 24 k-points): 23 min on 16 vCPUs (AMD EPYC).", "pydefect, finite-size charge corrections, 5 runs: 2 to 3 s each on 4 vCPUs, summing to 12 s.", "Its runs, timed or not, include those on the perfect crystal, and the semilocal search for the defect's structures."]}}